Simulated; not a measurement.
{"material": "amorphous Ta₃₉Ti₂₉B₂₄Nb₈", "family": "amorphous metals", "design": {"base": "Ta", "second": "Ti", "second_percent": 29, "third": "Nb", "third_percent": 8, "fourth": "B", "fourth_percent": 24}, "nominal_atomic_percent": {"B": 24.0, "Nb": 8.0, "Ta": 39.0, "Ti": 29.0}, "method": "One cell of this glass, which learned potentials quenched from the melt and DFT then relaxed. One cell's values scatter about the glass's. So fast a quench leaves more disorder than a real glass has, and the composition may really crystallise or unmix. VASP then calculated the cells in r²SCAN at one k-point, without spin. A cell counts as relaxed if no force is over 0.15 eV/Å. For the moduli, our DFT code relaxed the atoms of this cell further, to a tolerance of 0.01 eV/Å, in r²SCAN at one k-point, at VASP's volume and with spin treated as in VASP. Atoms moved by up to 0.71 Å, so the moduli are of a slightly different structure from the other values'. Our DFT code then relaxed the atoms again under each of six strains, at ±1%. A cell gives no moduli if an atom then moves by over 0.15 Å. One k-point is coarse for a metal, so a finer mesh could move the moduli either way. The moduli are Voigt's averages, an upper bound. Neighbours are counted within the mean of their solid-angle shells (but within 0.4 Å of the sum of their covalent radii for a pair of B or P with B, Si, P or Ge), and their means are over the atoms. The mean bond length is over all those pairs. The check against measurements used each kind of bond's median instead, and not this mean. The formation energy is from the elements' crystals and molecules, whose runs had their own cutoff and k-meshes, with no correction.", "check_against_measurements": {"summary": "Against measurements on amorphous metals, this method's mean error, and its root-mean-square error in a change, were: density 3% high and 9% (31 cases); Young's modulus 9% low and 17% (58 cases, and 2 with no value). Over amorphous materials of all sorts, they were 1% high and 2% for 50 bond lengths, and 1% high and 13% for 53 coordination numbers. No formation energy or thermal conductivity was compared. Magnetisations were compared almost only for alloys rich in Fe, Co and Ni. The spins start parallel, so a dilute alloy can keep a moment here and really be no ferromagnet, as Co₄₅Y₅₅ did, with 0.12 T. Moduli for which DFT relaxed the atoms under strain, as here, weren't compared with measurements. In those that were, a learned potential proposed how the atoms shift, which relaxes them less fully, and so gives stiffer values. So this record's method is probably further below measured moduli, on average, than that comparison shows.", "properties": {"density": {"bar": "missed, with an error in a change of 9%, against a bar of 5.5% and 80% for predicting no change", "least_change_taken_as_resolved": "10%"}, "Young's modulus": {"bar": "unchecked", "least_change_taken_as_resolved": "22%"}}}, "atoms_in_the_cell": {"B": 24, "Nb": 8, "Ta": 38, "Ti": 29}, "density_g_per_cm3": 10.338, "youngs_modulus_gpa": 142.647, "mean_coordination": 11.818, "mean_bond_length_angstrom": 2.798, "formation_energy_ev_per_atom": -0.146, "bulk_modulus_gpa": 169.858, "shear_modulus_gpa": 52.442, "failures": [], "structure_from_the_learned_potential": {"cubic_cell_side_angstrom": 11.447, "positions_angstrom": {"B": [[3.492, 2.997, 5.015], [3.671, 1.064, 8.555], [6.492, 8.911, 10.104], [0.744, 8.699, 7.09], [7.859, 3.51, 1.005], [0.62, 4.964, 4.408], [10.954, 8.714, 11.146], [6.712, 10.45, 11.101], [8.623, 9.763, 2.336], [8.364, 1.911, 9.039], [6.645, 11.021, 7.249], [7.95, 2.342, 4.67], [5.62, 8.385, 2.426], [6.526, 4.558, 1.659], [5.303, 4.217, 8.824], [1.476, 0.468, 6.411], [7.7, 6.315, 7.828], [6.587, 5.318, 4.968], [0.053, 9.62, 1.13], [10.288, 9.791, 9.709], [2.639, 9.363, 10.258], [2.343, 5.194, 7.195], [3.109, 8.107, 4.636], [4.037, 11.265, 1.665]], "Nb": [[8.426, 5.74, 0.666], [9.78, 8.131, 7.725], [7.357, 9.128, 4.001], [2.042, 5.134, 0.508], [1.049, 4.471, 8.874], [1.741, 7.981, 0.457], [3.576, 5.6, 9.522], [1.412, 1.5, 8.484]], "Ta": [[8.905, 8.008, 10.196], [4.242, 8.133, 9.19], [9.398, 10.486, 0.434], [3.526, 7.037, 2.527], [5.95, 3.069, 5.608], [0.567, 2.826, 11.102], [2.464, 1.718, 1.367], [10.845, 0.655, 5.44], [10.363, 2.999, 7.828], [5.225, 1.059, 0.144], [7.767, 1.282, 11.272], [6.531, 6.367, 9.764], [6.291, 3.751, 10.84], [11.138, 6.193, 10.965], [5.221, 10.641, 9.046], [7.321, 8.438, 0.878], [2.665, 7.477, 6.841], [8.364, 1.425, 6.75], [9.748, 2.461, 1.416], [4.263, 3.793, 1.189], [11.101, 4.932, 2.042], [1.361, 3.131, 6.01], [10.51, 3.179, 4.389], [1.741, 9.917, 5.277], [0.107, 5.87, 6.465], [10.756, 9.995, 3.38], [4.313, 9.951, 3.649], [3.072, 0.188, 10.693], [10.213, 0.974, 9.909], [7.951, 7.102, 5.692], [2.461, 10.265, 8.047], [0.733, 10.644, 10.609], [1.047, 7.222, 3.68], [2.12, 3.758, 3.144], [4.597, 9.376, 0.457], [3.507, 2.958, 10.121], [5.457, 5.863, 7.075], [8.111, 4.189, 3.364]], "Ti": [[4.327, 1.539, 3.346], [7.509, 3.918, 8.283], [5.043, 4.585, 3.515], [6.848, 8.522, 7.798], [8.814, 0.575, 3.331], [5.217, 7.326, 4.711], [9.914, 6.156, 4.036], [2.035, 10.155, 2.154], [11.107, 10.635, 7.689], [4.732, 9.481, 6.354], [5.944, 1.708, 8.398], [6.421, 0.293, 4.919], [6.613, 2.263, 2.408], [2.948, 5.476, 5.084], [8.554, 4.491, 6.133], [9.7, 5.642, 8.676], [6.496, 10.893, 2.03], [9.35, 3.698, 10.523], [8.573, 10.244, 6.152], [5.266, 6.402, 0.698], [3.693, 3.363, 7.417], [0.066, 0.545, 1.738], [3.782, 0.805, 6.23], [1.751, 1.01, 4.054], [10.052, 7.853, 1.692], [8.12, 10.716, 9.032], [10.652, 8.488, 5.421], [7.024, 6.604, 2.937], [0.844, 8.083, 9.222]]}}, "structure_relaxed_by_dft": {"cubic_cell_side_angstrom": 11.418, "positions_angstrom": {"B": [[3.674, 3.107, 5.093], [3.574, 1.054, 8.5], [6.325, 8.819, 10.128], [0.714, 8.374, 6.751], [8.109, 3.535, 1.183], [0.766, 5.097, 4.52], [10.938, 8.572, 11.001], [6.496, 10.37, 11.106], [8.608, 9.754, 2.309], [8.086, 2.055, 9.334], [6.519, 11.005, 7.324], [8.158, 2.278, 4.787], [5.546, 8.286, 2.386], [6.609, 4.5, 1.671], [5.295, 4.142, 8.953], [1.363, 0.556, 6.242], [7.662, 6.386, 7.925], [6.573, 5.278, 5.003], [0.038, 9.595, 0.966], [10.223, 9.556, 9.516], [2.654, 9.395, 10.163], [2.432, 5.196, 7.205], [3.245, 8.2, 4.699], [3.921, 11.234, 1.557]], "Nb": [[8.419, 5.745, 0.69], [9.713, 8.009, 7.586], [7.315, 9.106, 3.946], [1.967, 4.743, 0.451], [1.079, 4.383, 8.816], [1.721, 7.941, 0.379], [3.52, 5.51, 9.518], [1.353, 1.46, 8.319]], "Ta": [[8.878, 7.776, 10.101], [4.161, 8.01, 9.248], [9.348, 10.251, 0.284], [3.402, 6.949, 2.528], [6.035, 3.024, 5.64], [0.439, 2.453, 10.726], [2.298, 1.762, 1.298], [10.48, 0.841, 5.629], [10.353, 3.03, 7.783], [5.33, 1.024, 0.19], [8.265, 1.364, 0.212], [6.426, 6.261, 9.813], [6.499, 3.551, 10.907], [11.126, 6.06, 10.981], [5.004, 10.512, 9.051], [7.288, 8.396, 0.846], [2.852, 7.469, 6.857], [8.118, 1.46, 7.016], [10.482, 3.392, 1.619], [4.33, 3.674, 1.265], [0.513, 5.701, 2.301], [1.421, 3.172, 6.006], [10.603, 3.351, 4.401], [1.781, 10.017, 5.195], [0.194, 5.922, 6.508], [10.794, 10.12, 3.221], [4.248, 9.892, 3.523], [3.022, 0.216, 10.66], [9.995, 0.744, 9.449], [7.883, 7.065, 5.679], [2.417, 10.223, 7.926], [0.663, 10.559, 10.35], [1.079, 7.61, 4.089], [2.168, 3.61, 3.258], [4.492, 9.291, 0.473], [3.501, 2.902, 10.148], [5.461, 5.749, 7.056], [8.065, 4.181, 3.497]], "Ti": [[4.222, 1.406, 3.279], [7.412, 3.962, 8.269], [5.076, 4.523, 3.554], [6.633, 8.441, 7.811], [8.971, 0.757, 3.08], [5.226, 7.279, 4.659], [9.98, 6.109, 4.034], [1.924, 10.226, 2.027], [11.158, 10.417, 7.517], [4.763, 9.603, 6.201], [5.831, 1.66, 8.608], [6.546, 0.342, 4.857], [6.668, 2.227, 2.451], [2.975, 5.49, 5.05], [8.613, 4.501, 6.173], [9.714, 5.572, 8.651], [6.501, 10.898, 2.023], [9.401, 3.685, 10.53], [8.357, 10.186, 6.336], [5.265, 6.357, 0.78], [3.75, 3.349, 7.445], [11.192, 0.582, 1.275], [3.641, 0.876, 6.183], [1.087, 1.031, 3.839], [10.037, 7.873, 1.697], [7.871, 10.55, 9.179], [10.332, 8.686, 5.282], [7.072, 6.598, 2.952], [0.853, 7.979, 9.076]]}}, "run_times": ["melt and quench on the learned potential PET-MAD-S 1.6, 6 runs (99 to 101 atoms): 6,652 to 7,717 s each on 4 vCPUs (AMD EPYC).", "tight r²SCAN relaxation in our DFT code, 6 runs (99 to 101 atoms): 30 to 141 s each on 16 vCPUs (AMD EPYC, Intel Xeon).", "r²SCAN relaxations in our DFT code at a strain of each sign, 26 runs (99 to 101 atoms): 68 to 256 s each on 16 vCPUs (AMD EPYC, Intel Xeon)."]}